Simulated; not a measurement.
{"property": "binding energies and charge levels of a defect pair", "host": "silicon", "formula": "Si", "space_group": "Fd-3m", "defect": "Se on a site of Si next to an interstitial Si", "symbol": "Se_Si–Si_i", "method": "The defects' values and the gaps are calculated by DFT, and not measured. The main ones are the hybrid HSE06's, with r²SCAN's beside them where those were obtained. The program is the DFT code, a plane-wave PAW code, at 420 eV, with one mean-value k-point in each supercell. In every functional the cell is held at r²SCAN's lattice, and the host's sites and the distances between them are r²SCAN's. At each charge r²SCAN relaxed many starts in the small cell (sites, bonds made or broken, spins and random moves), and the best of those in the main cell. HSE06 then relaxed the best few at the charges that might be stable, with further starts where a carrier might settle on one atom. In the main cell the lowest states' energies add r²SCAN's change from that k-point to a 2×2×2 mesh. Charged cells have Kumagai and Oba's correction (Phys. Rev. B 89, 195205), by our own code, with the static permittivity. Band edges are the perfect crystal's in the same functional, a hybrid's from a coarse mesh plus r²SCAN's change to a fine one, and they aren't shifted to the measured gap. As a check of the size, r²SCAN's lowest structures were relaxed again in the large cell. There is no spin–orbit coupling, dispersion term or vibrational energy. Each run's spin is collinear and fixed. Open shells with no net spin were tried only on dangling bonds in a covalent crystal, or where some moments had turned over by themselves. Holes on separate anions were mostly tried only with parallel spins, so their net spin is undecided.", "known_error": "Against 60 measured levels of pairs, most of them in Si and none a deep one in an oxide, this method's HSE06 missed by 0.09 eV on average and by at most 0.42, so close levels or spins may be in the wrong order, and 14 of the 60 came out metastable or at or beyond a band's edge. Against 18 measured binding energies HSE06 missed by 0.21 eV on average and by at most 0.74, nearly always binding too strongly. Other functionals' values weren't checked against measurements. Levels in wide-gap oxides and nitrides are probably less sure, since they move with the share of exact exchange. The large cell moved about 95% of r²SCAN's levels and bindings by 0.09 eV or less, though it tends to move a layered host's further. Searching 61 defects again, with three times the random moves, found a lower state in HSE06 for 5 of them, by 0.2 to 0.5 eV, and at 7 of 183 stable charges.", "definitions": "The two parts are nearest neighbours of their kinds of site, and an interstitial lies beside its partner or on an atom beside it. A binding energy is the separate parts' energy less the pair's, so it's positive where they attract. At a fixed charge the parts share it in the cheapest way that their counted states allow, which may leave a hole (h⁺) or an electron (e⁻) to the crystal. At a given Fermi level each has its own stable charge, and electrons come and go at that level. A neutral defect is the lowest of its neutral state and its charged ones with their carriers given to the crystal, at the band's edge or self-trapped. Each charge has the lowest sites, shape and spin that were found for it, so a level may join states on unlike sites. Levels are thermodynamic. Stable charges, structures and unlabelled values are HSE06's. A level at or just beyond an edge is of a localised state, and may lie inside the real gap, above all where HSE06's is too narrow. Another functional's values are for the same charges, from its own valence band, and may lie outside its own gap. They're left out where no such state was obtained in it, or its lowest isn't counted. A state isn't counted if a carrier has over 30% of its weight spread on the far half of the atoms, so shallow, hydrogen-like levels are missing, and such a donor or acceptor shows as charged across the gap. Nor is one in which the host breaks down at an extreme charge, by joining its anions with more holes than the parts bring or by further atoms leaving their sites, though most that have a milder charge's shape do count, as do most pairs with v_O at +2. Such states weren't searched in full. A state's energy is its cell's less the perfect cell's, with its electrons exchanged at the valence band's top and no reservoir for its atoms. Its nearest atoms are in Å from its middle. An atom's moment is the spin in its share of the cell, which can be a neighbour's dangling bond's. A small v is a vacancy.", "notes_with_values_in_HSE06_unless_they_name_another_method": ["Some of these results are doubtful; see the notes after them."], "band_gap_eV": {"HSE06": 1.14, "r2SCAN": 0.77}, "binding_energies": {"at_fixed_charge": [{"reaction": "Se_Si(0) + Si_i(0) → Se_Si–Si_i(0)", "binding_eV": {"HSE06": 3.24, "r2SCAN": 2.92, "r2SCAN_in_the_large_cell": 2.95}}], "by_fermi_level_in_HSE06": [{"fermi_level": "the valence band's top", "reaction": "Se_Si(+2) + Si_i(+2) + 4 e⁻ → Se_Si–Si_i(0)", "binding_eV": {"HSE06": 0.49}}, {"fermi_level": "mid-gap", "reaction": "Se_Si(+1) + Si_i(+2) + 3 e⁻ → Se_Si–Si_i(0)", "binding_eV": {"HSE06": 2.74}}, {"fermi_level": "the conduction band's bottom", "reaction": "Se_Si(0) + Si_i(-1) → Se_Si–Si_i(0) + e⁻", "binding_eV": {"HSE06": 3.19}}], "between_neutral_defects_in_HSE06": {"binding_eV": {"HSE06": 3.24}, "with_their_carriers_in_the_crystal": []}}, "stable_charges_in_HSE06": [0], "charge_transition_levels": [], "parts_alone": {"Se_Si": {"stable_charges_in_HSE06": [2, 1, 0], "charge_transition_levels": [{"transition": "(+2/+1)", "above_valence_band_eV": {"HSE06": 0.54, "r2SCAN": 0.22, "r2SCAN_in_the_large_cell": 0.22}, "below_conduction_band_in_HSE06_eV": 0.61}, {"transition": "(+1/0)", "above_valence_band_eV": {"HSE06": 0.9, "r2SCAN": 0.58, "r2SCAN_in_the_large_cell": 0.57}, "below_conduction_band_in_HSE06_eV": 0.24}]}, "Si_i": {"stable_charges_in_HSE06": [2, 0, -1], "charge_transition_levels": [{"transition": "(+2/0)", "above_valence_band_eV": {"HSE06": 0.66, "r2SCAN": 0.44, "r2SCAN_in_the_large_cell": 0.44}, "below_conduction_band_in_HSE06_eV": 0.49}, {"transition": "(0/-1)", "above_valence_band_eV": {"HSE06": 1.1, "r2SCAN": 0.83, "r2SCAN_in_the_large_cell": 0.8}, "below_conduction_band_in_HSE06_eV": 0.04}], "levels_of_metastable_charges_between": [{"transition": "(+2/+1)", "above_valence_band_eV": {"HSE06": 0.69, "r2SCAN": 0.42, "r2SCAN_in_the_large_cell": 0.42}, "below_conduction_band_in_HSE06_eV": 0.45}, {"transition": "(+1/0)", "above_valence_band_eV": {"HSE06": 0.62, "r2SCAN": 0.46, "r2SCAN_in_the_large_cell": 0.45}, "below_conduction_band_in_HSE06_eV": 0.53}]}}, "states": [{"method": "HSE06, with r²SCAN's change to the finer mesh in its energy", "charge": 2, "stable_for_fermi_levels_eV": null, "net_spin_μB": 0, "structure": "One Se lies between the sites, with 3 Si at 2.23 to 2.38 Å. Of the host's other atoms, these have drawn apart: Si–Si from 2.36 to 3.47 Å and Si–Si from 2.36 to 3.49 Å.", "energy_eV": {"HSE06": -5467.477}, "of_which_Kumagai_Oba_correction_eV": 0.556}, {"method": "HSE06, with r²SCAN's change to the finer mesh in its energy", "charge": 1, "stable_for_fermi_levels_eV": null, "net_spin_μB": 1, "structure": "One Se lies between the sites, with 4 Si at 2.25 to 2.67 Å. Of the host's other atoms, these have drawn apart: Si–Si from 2.36 to 3.85 Å. Its largest moments, in μB, are 0.13 on Si, 0.13 on Si and 0.12 on Se.", "energy_eV": {"HSE06": -5467.703}, "of_which_Kumagai_Oba_correction_eV": 0.169}, {"method": "HSE06, with r²SCAN's change to the finer mesh in its energy", "charge": 0, "stable_for_fermi_levels_eV": [0.0, 1.14], "net_spin_μB": 0, "structure": "One Se lies between the sites, with 4 Si at 2.23 to 2.73 Å. Of the host's other atoms, these have drawn apart: Si–Si from 2.36 to 3.91 Å.", "energy_eV": {"HSE06": -5467.902}, "of_which_Kumagai_Oba_correction_eV": 0, "nearest_atoms": ["Se 0.00 0.00 0.00", "Si 1.88 -1.14 -0.36", "Si -0.36 1.14 1.88", "Si 0.14 -2.26 -1.52", "Si -1.52 2.27 0.14", "Si -1.29 -0.71 -2.66", "Si -2.66 0.71 -1.29"], "next_state_found": {"method": "HSE06, with r²SCAN's change to the finer mesh in its energy", "higher_by_eV": {"HSE06": 0.23}, "net_spin_μB": 0, "structure": "One Si lies between the sites, with 4 Si at 2.28 to 2.35 Å. One Si lies between the sites, with 1 Se at 2.24 Å and 3 Si at 2.30 to 2.35 Å. One Se lies between the sites, with 2 Si at 2.24 to 2.28 Å. One Si lies between the sites, with 4 Si at 2.28 to 2.46 Å. A 4-fold site of Si is empty, 3.05 Å from the Si, 1.07 Å from the Si and 1.33 Å from the Se. A 4-fold site of Si is empty, 1.04 Å from the Si, 3.30 Å from the Si and 3.99 Å from the Se. A 4-fold site of Si is empty, 2.22 Å from the Si, 2.54 Å from the Si and 1.84 Å from the Se."}}, {"method": "HSE06, with r²SCAN's change to the finer mesh in its energy", "charge": -2, "stable_for_fermi_levels_eV": null, "net_spin_μB": 0, "structure": "One Si lies between the sites, with 4 Si at 2.28 to 2.47 Å. One Si lies between the sites, with 1 Se at 2.24 Å and 3 Si at 2.30 to 2.36 Å. One Se lies between the sites, with 2 Si at 2.24 to 2.30 Å. A 4-fold site of Si is empty, 3.60 Å from the Si, 1.04 Å from the Si and 1.38 Å from the Se. A 4-fold site of Si is empty, 1.28 Å from the Si, 2.50 Å from the Si and 1.82 Å from the Se. The two empty sites are 2.36 Å apart. Of the host's other atoms, these have drawn apart: Si–Si from 2.36 to 3.31 Å.", "energy_eV": {"HSE06": -5464.877}, "of_which_Kumagai_Oba_correction_eV": 0.188}], "search": {"charges_tried": [-2, -1, 0, 1, 2, 3, 4], "r2SCAN_relaxations_in_the_small_cell": 438, "r2SCAN_relaxations_in_the_main_cell": 35, "HSE06_relaxations": 7}, "host_crystal": {"lattice": "relaxed in r²SCAN", "primitive_cell_Å": ["0.0000 2.7221 -2.7221", "-2.7221 -2.7221 0.0000", "0.0000 2.7221 2.7221"], "atoms_Å": ["Si -2.0415 0.6805 -2.0416", "Si -0.6805 2.0416 2.0416"], "static_permittivity_in_r2SCAN_xx_yy_zz": [11.7, 11.7, 11.7], "supercells": {"small": {"atoms": 64, "nearest_image_Å": 10.9}, "main": {"atoms": 216, "nearest_image_Å": 16.3, "matrix": [[-3, -6, -3], [-3, 0, 3], [-3, 0, -3]], "k_point": [0.23, -0.23, -0.25]}, "large": {"atoms": 512, "nearest_image_Å": 21.8}}}, "notes_on_the_results": {"notes_with_values_in_HSE06_unless_they_name_another_method": ["Se_Si–Si_i(0) is simply an interstitial Se, since the Si has taken the site back, so its binding is the gain from that exchange."]}, "run_times": ["search of many r²SCAN relaxations, four at a time, in the small cell, 12 runs (64 to 65 atoms): 600 to 1,497 s each on 16 vCPUs (AMD EPYC).", "r²SCAN relaxation, in the main cell, 36 runs: 70 to 645 s each on 8 vCPUs (AMD EPYC, Intel Xeon).", "HSE06 band edges, in the primitive cell (2 atoms): 7 s on 32 vCPUs (AMD EPYC).", "r²SCAN band edges, in the primitive cell, 2 runs (2 atoms): 6 to 14 s each on 32 vCPUs (AMD EPYC).", "HSE06 relaxation, in the main cell, 8 runs: 7 to 30 s each on one H100.", "r²SCAN single point, in the main cell on 2×2×2 k-points, 15 runs: 87 to 343 s each on 16 vCPUs (AMD EPYC).", "r²SCAN single point, in the main cell, 6 runs: 55 to 174 s each on 8 vCPUs (AMD EPYC).", "r²SCAN relaxation, in the large cell: 113 s on 32 vCPUs (AMD EPYC).", "r²SCAN relaxation, in the large cell, 2 runs: 12 s each on one H100."]}